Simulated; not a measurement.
{"formula": "MnPt3Al", "space_group": "C2/c", "property": "orbital make-up of the electronic states", "method": {"name": "r²SCAN, with Löwdin's projections of the states", "program": "our DFT code", "known_error": "In our tests on 61 crystals, our DFT code and VASP agreed within 0.05 eV on a centre and 1 point on a share nine times in ten, but another choice of orbitals often changes a share by 10 to 60% of itself, and typically moves a centre by 0.1 eV, or by 0.3 for an early metal's d and 0.7 for a metal's p."}, "notes": ["Our DFT code projects the states on free atoms' orbitals, made orthogonal by Löwdin's method, and our own script averages over energy, so counts and shares are approximate.", "A shell's centre is the mean energy of the middle 80% of its filled states, over all its element's atoms, and its marks are the means around their 10% and 90% points. Its count includes its share of the bonds, so a formally empty shell has one too.", "Energies are from the Fermi level, and states are counted down to −12 eV, or −17 for Al 3p. A shell may have gaps between its marks, so its centre is a mean and needn't be a level. Weight in a distant band can pull a mark far out, and the centre too.", "Densities of states are of both spins, and are converged to about 5%, except beside narrow peaks and in dips. Those at the Fermi level are averaged over about 0.1 eV, so beside a steep edge they take in its tail.", "The rest of the states lies in shells that aren't named, such as most elements' outer s, or in no orbital, as between the atoms. Most metals' empty p shells aren't projected on, so their neighbours' counts and shares take in part of that weight.", "These states are calculated without spin–orbit coupling, which would split Pt 5d.", "The remaining notes are on the crystal's structure and ground state.", "r²SCAN can give a metal moments that are too large, or that the real one lacks, and can choose the wrong order."], "caution": "The crystal's structure or ground state is in some doubt; see the notes after the results.", "values": {"filled_shells": {"Mn 3d": {"electrons_per_atom": 5.5, "centre_eV": -3.18, "lower_mark_eV": -5.5, "upper_mark_eV": -1.2}, "Pt 5d": {"electrons_per_atom": 9.1, "centre_eV": -3.58, "lower_mark_eV": -5.9, "upper_mark_eV": -1.3}, "Al 3p": {"electrons_per_atom": 2.3, "centre_eV": -4.6, "lower_mark_eV": -7.4, "upper_mark_eV": -1.0}}, "states_at_the_fermi_level_per_eV_per_atom": 0.33, "mean_states_per_eV_per_atom_in_ranges_from_the_fermi_level": {"−1.5 to 0 eV": 0.65, "−0.3 to 0 eV": 0.43, "0 to 0.3 eV": 0.3, "0 to 1.5 eV": 0.36}, "shares_at_the_fermi_level_percent": {"Pt 5d": 50, "Al 3p": 15, "Mn 3d": 13, "the rest": 21}, "states_at_the_fermi_level_per_eV_per_atom_of_its_element": {"Mn 3d": 0.22, "Pt 5d": 0.27, "Al 3p": 0.24}}, "structure": {"cell": {"a": 4.491, "b": 14.935, "c": 4.495, "beta": 102.05}, "sites": [["Mn", "4e", 0, 0.1487, 0.25], ["Pt", "4e", 0, 0.5607, 0.25], ["Pt", "4e", 0, 0.7501, 0.25], ["Pt", "4e", 0, 0.9402, 0.25], ["Al", "4e", 0, 0.3538, 0.25]], "relaxed_in": "r²SCAN", "starting_structure": "a calculated one from the Alexandria database"}, "ground_state": {"method": "r²SCAN", "program": "our DFT code", "energy_above_hull_meV_per_atom": 71, "magnetic_order": "antiferromagnetic"}, "notes_on_the_results": {"notes": ["Within 1.5 eV of the Fermi level the density of states, per eV and atom and averaged over about 0.1 eV, is highest (0.99) at the lower end of that range. Within 1.5 eV of the Fermi level it is lowest (0.29) at +0.55 eV.", "The remaining notes are on the crystal's structure and ground state.", "A non-collinear magnetic order, of which none was calculated, is likely to be lower.", "In its magnetic order, a distortion strains the crystal by up to 0.3%, which is averaged out in the structure that is given."]}, "run_times": {"this_property": ["Our DFT code, r²SCAN single point with density of states (20 atoms, 175 k-points, 1,080-point k-mesh for the density of states, spin-polarised): 6.7 min on 16 vCPUs (Intel Xeon)."]}}